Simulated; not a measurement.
{"formula": "BaWO4", "space_group": "I4_1/a", "property": "electric field gradients and quadrupole couplings", "method": {"name": "r²SCAN", "program": "dft", "known_error": "In our tests on 74 crystals, 83 quadrupole couplings of various elements lay typically 10% from the measured ones, and within 25% four times in five, though small ones can be far off."}, "notes": ["The gradients are for atoms at rest. Vzz is the tensor's principal value of largest size. A coupling is the size of eQVzz/h, for the isotope's tabulated quadrupole moment Q (Stone, IAEA, INDC(NDS)-0833, 2021).", "Spin–orbit coupling is left out, which can move the gradients at and beside W. In our tests it moved some heavy elements' by next to nothing, and Bi's in Bi₂Se₃ by over half.", "We haven't compared a gradient at W with measurement, so the known error doesn't cover it.", "The remaining notes are on the crystal's structure and ground state.", "In a wide-gap oxide of Ti, V, Nb, Ta, Mo or W, the gap in r²SCAN is typically 0 to 15% below the measured edge of absorption, by our tests."], "values": {"sites": {"Ba": {"Vzz_1e21_V_per_m2": -5.84, "asymmetry": 0.0, "isotope": "137Ba", "quadrupole_coupling_size_MHz": 33.3, "highest_NQR_line_MHz": 16.7}, "W": {"Vzz_1e21_V_per_m2": 9.19, "asymmetry": 0.0}, "O": {"Vzz_1e21_V_per_m2": 1.79, "asymmetry": 0.37, "Vzz_axis": "towards a neighbouring W", "isotope": "17O", "quadrupole_coupling_size_MHz": 1.11, "highest_NQR_line_MHz": 0.324}}}, "structure": {"origin_choice": 2, "cell": {"a": 5.644, "c": 12.683}, "sites": [["Ba", "4a", 0, 0.25, 0.125], ["W", "4b", 0, 0.25, 0.625], ["O", "16f", 0.125, 0.0197, 0.7036]], "relaxed_in": "r²SCAN", "starting_structure": "a calculated one from the Materials Project"}, "ground_state": {"method": "r²SCAN", "program": "dft", "energy_above_hull_meV_per_atom": 0, "magnetic_order": "none"}, "notes_on_the_results": {"notes": ["By Löwdin's projections, O's p orbital along the axis of Vzz holds 1.56 electrons, and the two across it 1.66 each on average. These counts move charge from anions to cations, so they compare only between sites with like neighbours, and to about 0.03 electron. So small an imbalance says little about the gradient.", "The remaining notes are on the crystal's structure and ground state.", "The crystal's relaxation began in space group C2/c with 12 atoms in the primitive cell, and ended within 0.03 Å of the higher symmetry of space group I4_1/a."]}, "run_times": {"this_property": ["r²SCAN single point with electric field gradients (12 atoms, 180 k-points): 28 s on 4 vCPUs (Intel Xeon).", "r²SCAN single point (12 atoms, 180 k-points): 37 s on 4 vCPUs (AMD EPYC).", "Together these used 4.3 vCPU-minutes."]}}